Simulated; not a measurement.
{"step": "SiHCl2* → SiCl2* + H*", "face": "hexagonal MoSi₂(10-11)", "about": "Part of a network of reactions for the thermal atomic layer deposition of MoSi2 on itself. The slab was cut from the crystal at rev-vdW-DF2's lattice (a = 4.612, c = 6.600 Å), and is 6.8 Å thick, with its lowest 45% of atoms held and Si outermost. In rev-vdW-DF2 it had the lowest surface energy, by only 0.7%, of 24 endings of 6 low-index faces that aren't polar, each in its smallest cell, at chemical potentials midway between those of the film's equilibria with its two neighbouring solids. In rev-vdW-DF2's tests of this slab with Cl, CO and an adatom, a finer k-mesh than the energies' moved an energy of adsorption by up to 0.02 eV (1.5%), a wider cell (where the site was the same) by 0.02 eV (1.3%), and more held layers by 0.03 eV (2.0%), where the percentages are of those energies' mean size. The solid MoSi2 of a cycle's reactions is the usual form, against which this one's static energy is +0.028 eV an atom in rev-vdW-DF2. The film is taken to be this form of the crystal, though it may grow in another, or be amorphous.", "method": "Plane-wave PAW DFT in our DFT code. rev-vdW-DF2 made the structures and vibrations, from starts that learned potentials proposed, and r²SCAN+rVV10, optB88-vdW and RPBE are single points on those structures. optB88-vdW is close kin to rev-vdW-DF2, so their agreement shows little, and RPBE has no dispersion, so it binds large fragments too weakly. A star marks what is adsorbed. Each fragment is alone in its cell on a clean face, where a film that grows is crowded and rough. Energies are electronic, with no zero-point energy unless they say so. The slab is Mo18Si42, with its lowest 27 atoms held, in a cell of 1.07 nm² by 22.5 Å, with a dipole correction. Its k-mesh is 2×2 shifted for structures and 3×3 for energies, which are extrapolated from a Gaussian smearing of 0.2 eV. Each energy had a search for lower electronic states. rev-vdW-DF2's also tested for a magnet, and the other methods have spin only where it found one. Wavenumbers are with the slab held still, so by the reduced mass the stretch of a bond to one of its atoms is too low, by up to about half where that atom is much the lighter. Reactants and products are each at their lowest found, and apart, from runs that aren't among those timed here. Atoms count as bonded within 1.22 times the sum of their covalent radii plus 0.1 Å, and hollows of different stacking aren't told apart.", "search": "The learned potential PET-MAD began 18 scans and 40 guesses with the bonds half made, and refined the lowest, which it also tried at 24 other places. Another learned potential climbed from 32 copies of the lowest tops. DFT tried 1 of the lowest paths, and a lower one may exist. Moves between sites and conformers are taken to be faster than the step. One calculator jumped between all these structures, which is the likely cause of any warning on its trajectory's energy.", "known_errors": ["Against 15 barriers of small molecules on Ru, Rh, Ir and NiAl, derived from measurements (three are those of functionals that match molecular beams, one of them RPBE), the mean absolute error was 0.41 eV (46% of the mean size) in rev-vdW-DF2, 0.50 (55%) in r²SCAN+rVV10, 0.35 (39%) in optB88-vdW and 0.16 (18%) in RPBE. On average rev-vdW-DF2 put the 7 from the gas 0.56 eV (77%) too low, the 5 splittings on the surface 0.29 eV (31%) too low and the 3 recombinations 0.28 eV (22%) too high. In rev-vdW-DF2, 29 differences between them of over 0.2 eV (0.87 on average) were 58% off, and 86% had the right sign. So rev-vdW-DF2 missed our pass mark (0.2 eV and 25%, with differences under 50% off and 85% right in sign). RPBE met it. Trends between faces are barely tested. No measured case had a halogen, a precursor or a large ligand, or was on Mo or a silicide.", "A random 162 steps were searched again on PET-MAD alone, about three times as hard and from another seed. In rev-vdW-DF2 its top was over 0.1 eV lower (about 14% of a typical barrier) in 24, and that much higher in 11. Only 10 of the lower ones were converged saddles that lead to the products, and those were at most 0.5 eV lower.", "As a test of the program alone, VASP made r²SCAN+rVV10 single points on the same structures for 1099 steps of smaller fragments without spin. Its barriers differed from our DFT code's by a mean 0.004 eV (0.6% of their mean size), and by at most 0.03."], "outcome": "The top is a saddle that was converged on DFT's forces, with a negative curvature along its mode. DFT relaxations from its two sides gave the structures before and after it. Those could stop at 0.05 eV/Å, so either may be a shelf and no true minimum. The saddle's mode hardly changes the reacting Si–H distance, so it's mainly another motion, such as a turn, a slide or an approach to the slab.", "top_above_the_reactants_eV": {"rev-vdW-DF2": 0.0, "r²SCAN+rVV10": 0.0, "optB88-vdW": 0.01, "RPBE": 0.0, "range": "0.01 eV, of values near zero (0.01 eV without RPBE)"}, "reaction_energy_eV": {"rev-vdW-DF2": -0.74, "r²SCAN+rVV10": -0.87, "optB88-vdW": -0.74, "RPBE": -0.71, "range": "0.16 eV, 21% of their mean size (0.13 eV without RPBE)", "signs": "agree"}, "rates": {"about": "By transition-state theory, at kT/h over the highest in free energy of the top and the two sides, with no tunnelling, diffusion or count of equivalent paths. Where two fragments meet, a constant is per site, and is to be multiplied by both coverages. The adsorbate's atoms vibrate harmonically on a rigid slab, with imaginary modes and those under 50 cm⁻¹ raised to that, which understates the entropy of what is loosely bound.", "°C": [200, 300, 400], "forward": {"rev-vdW-DF2_zero_point_change_to_the_top_eV": -0.01, "rev-vdW-DF2_prefactor_over_the_top_at_300_°C_per_s": "1.3e+12", "log10_rate_constant_per_s": {"rev-vdW-DF2": [12.2, 12.2, 12.2], "r²SCAN+rVV10": [12.2, 12.2, 12.2], "optB88-vdW": [12.1, 12.1, 12.1], "RPBE": [12.2, 12.2, 12.2], "range": [0.1, 0.1, 0.1], "range_without_RPBE": [0.1, 0.1, 0.1]}}, "backward": {"rev-vdW-DF2_zero_point_change_to_the_top_eV": 0.01, "rev-vdW-DF2_prefactor_over_the_top_at_300_°C_per_s": "3.5e+12", "log10_rate_constant_per_s": {"rev-vdW-DF2": [4.5, 5.9, 6.9], "r²SCAN+rVV10": [3.2, 4.8, 6.0], "optB88-vdW": [4.4, 5.8, 6.8], "RPBE": [4.9, 6.2, 7.2], "range": [1.7, 1.4, 1.2], "range_without_RPBE": [1.3, 1.1, 0.9]}}}, "in_rev-vdW-DF2": {"apart": {"SiHCl2*": "Si to 1 Mo and 1 Si", "SiCl2*": "Si to 1 Mo and 1 Si", "H*": "H to 1 Mo and 1 Si"}, "along_the_path": {"before": {"eV_against_the_top_on_the_structures_mesh": 0.0, "parting_Si2–H3_Å": 1.52, "bonded": "Si to 1 Mo and 1 Si"}, "top": {"eV_against_the_top_on_the_structures_mesh": 0.0, "parting_Si2–H3_Å": 1.53, "bonded": "Si to 1 Mo and 1 Si"}, "after": {"eV_against_the_top_on_the_structures_mesh": -0.59, "parting_Si2–H3_Å": 3.27, "bonded": "Si to 1 Mo and 1 Si; H to 1 Si"}}, "at_the_top": {"bonds_to_the_slab_Å": {"Si2–Mo(s)": [2.56], "Si2–Si(s)": [2.82]}, "own_bonds_Å": {"Cl1–Si2": 2.15, "Si2–H3": 1.53, "Si2–Cl4": 2.1}, "bader_charge_e": -0.33, "bader_charges_e": {"Cl1": -0.73, "Si2": 1.76, "H3": -0.63, "Cl4": -0.73}, "work_function_eV": {"clean": 5.07, "with_it": 5.52}, "d_band_centre_of_the_bonded_atoms_when_clean_eV": -0.1, "largest_move_of_a_slab_atom_Å": 0.11, "wavenumbers_cm-1": "17i 43 58 116 123 190 232 413 481 689 790 1884", "structure_Å": "Cl1 0.00 0.00 2.10; Si2 0.26 1.98 1.32; H3 1.74 2.11 1.69; Cl4 -0.66 3.15 2.80; Mo(s) -0.18 2.52 -1.14; Si(s) 2.29 1.83 -0.63"}}, "run_times": ["a search for a fragment's poses with the learned potential PET-MAD (64 atoms): 369 s on 16 vCPUs (AMD EPYC).", "a search for a step's saddles with the learned potential PET-MAD (64 atoms): 1,336 s on 16 vCPUs (Intel Xeon).", "rev-vdW-DF2 search for a saddle and its ends in our DFT code, with the learned potential PET-MAD choosing the steps (64 atoms): 423 s on 16 vCPUs (Intel Xeon).", "rev-vdW-DF2 relaxation of a slab in our DFT code (60 atoms): 35 s on 16 vCPUs (Intel Xeon).", "rev-vdW-DF2 single point on a slab in our DFT code, with a search for lower electronic states, 3 runs (60 to 64 atoms): 17 to 241 s each on 16 vCPUs (AMD EPYC, Intel Xeon).", "r²SCAN+rVV10 single point on a slab in our DFT code, with a search for lower electronic states, 2 runs (60 to 64 atoms): 58 to 61 s each on 16 vCPUs (AMD EPYC).", "optB88-vdW single point on a slab in our DFT code, with a search for lower electronic states, 2 runs (60 to 64 atoms): 24 to 101 s each on 16 vCPUs (AMD EPYC, Intel Xeon).", "RPBE single point on a slab in our DFT code, with a search for lower electronic states, 2 runs (60 to 64 atoms): 20 to 34 s each on 16 vCPUs (AMD EPYC, Intel Xeon).", "searches for saddles and their ends with a learned potential, and not DFT (64 atoms): 10 s on one shared H100.", "rev-vdW-DF2 force constants of an adsorbate by finite differences in our DFT code (64 atoms): 167 s on 16 vCPUs (AMD EPYC)."]}